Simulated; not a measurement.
{"formula": "BiTeO4", "space_group": "C2", "property": "band gap under pressure", "method": {"name": "r²SCAN, from cells of slightly less and more volume with the shape and atoms relaxed, at 0 K", "program": "dft", "known_error": "In our tests of r²SCAN on nine mostly stiff crystals without moments, the gap's dE/d ln V was on average 1.0 eV from the measured one and its dE/dP 7 meV per GPa, though a soft crystal's error per GPa can be many times that."}, "notes": ["The slopes leave out spin–orbit coupling, which can change them.", "The remaining notes are on the crystal's structure and ground state.", "With spin–orbit coupling a gap in r²SCAN is usually too narrow, so it needn't be nearer the real one than the gap without."], "caution": "Some of these results are doubtful; see the notes after them.", "structure": {"cell": {"a": 12.788, "b": 5.608, "c": 10.306, "beta": 114.56}, "sites": [["Bi", "2a", 0, 0, 0], ["Bi", "2b", 0, 0.0673, 0.5], ["Bi", "4c", 0.2251, 0.5085, 0.0986], ["Te", "4c", -0.0006, 0.552, 0.2493], ["Te", "4c", 0.2328, 0.6301, 0.6354], ["O", "4c", 0.0685, 0.767, 0.4058], ["O", "4c", 0.0784, 0.331, 0.9065], ["O", "4c", 0.1003, 0.6675, 0.1662], ["O", "4c", 0.0989, 0.3019, 0.3584], ["O", "4c", 0.1033, 0.7924, 0.874], ["O", "4c", 0.111, 0.4527, 0.6699], ["O", "4c", 0.1833, 0.9416, 0.6541], ["O", "4c", 0.1849, 0.148, 0.1585]], "relaxed_in": "r²SCAN", "starting_structure": "a calculated one from the Alexandria database"}, "values": {"gap_slope_with_pressure_meV_per_GPa": 23.8, "gap_slope_with_log_volume_eV": -1.89, "least_direct_gap_slope_with_log_volume_eV": -0.96, "hydrostatic_bulk_modulus_GPa": 79.5}, "ground_state": {"method": "r²SCAN", "program": "dft", "energy_above_hull_meV_per_atom": 0, "band_gap_eV": 3.0, "band_gap_with_spin_orbit_eV": 2.82, "magnetic_order": "none"}, "notes_on_the_results": {"notes": ["With 2% less and more volume (steps of 0.02 in ln V), and the shape and atoms relaxed, the pressure changes by +1.75 and −1.43 GPa, which is a bulk modulus of 79.5 GPa. Each 1% of volume changes a by 0.21%, b by 0.51% and c by 0.26%, and the angles too.", "The r²SCAN gap changes by +41 meV when squeezed and by −34 meV when stretched, so dE/d ln V is −1.89 eV and dE/dP is 23.8 meV per GPa.", "The least direct gap changes by +23 meV when squeezed and by −16 meV when stretched, so its dE/d ln V is −0.96 eV and its dE/dP is 12.1 meV per GPa.", "A slope of under 1 eV in the volume is within the method's error, so even its sign is unsure.", "The remaining notes are on the crystal's structure and ground state.", "Without spin–orbit coupling, a wide gap in r²SCAN of an oxide of Bi is typically within about 10% of the measured edge of absorption."]}, "run_times": {"this_property": ["r²SCAN relaxation in a fixed cell, 9 runs (24 atoms, 120 k-points): from 42 s (5 steps) to 90 s (9 steps) on 16 vCPUs (AMD EPYC), summing to 10 min.", "r²SCAN single point with band energies, 3 runs (24 atoms, 30 k-points): from 16 s to 19 s (both of those: bands at 48 k-points) on 16 vCPUs (AMD EPYC), summing to 53 s.", "Together these used 3.0 vCPU-hours."]}}